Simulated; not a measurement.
{"formula": "InZr3F15", "space_group": "R-3c", "property": "relaxed structure and formation energy", "method": {"name": "r²SCAN", "program": "dft", "known_error": "On oxides and halides in our tests, it missed measured formation enthalpies by 0.07 eV per atom and volumes by 1% on average. Its competing phases and elements may have used any of our builds. Put on one zero, their energies agreed within 0.13 meV per atom in nine of ten, but about one magnetic run in fifty ended in another state."}, "notes": ["A learned potential took the relaxation's first steps, and DFT finished it. No distortion of lower symmetry was looked for, except any that an order of spins or orbitals brings, so the crystal may be unstable against one.", "The hull is built from a list of measured and predicted phases of these elements, in the same method. Most of those were relaxed by a learned potential and then loosely by DFT, which in a few left the potential's cell as it was.", "In our tests the cohesive energies of 22 transition metals missed by 0.4 eV per atom on average, and a compound carries its elements' errors in proportion.", "A label such as F1 counts that element's sites, in the structure's order.", "Our list of phases has no other structure of this formula, so none was compared.", "The relaxed crystal is itself among the listed phases, one from the Materials Project.", "The gap of a halide in r²SCAN is typically 25 to 35% too narrow, by our tests."], "structure": {"cell": {"a": 12.125, "c": 11.135}, "sites": [["In", "6a", 0, 0, 0.25], ["Zr", "18e", 0.4304, 0, 0.25], ["F", "18e", 0.7119, 0, 0.25], ["F", "36f", 0.0513, 0.4753, 0.6236], ["F", "36f", 0.0761, 0.1593, 0.1393]], "relaxed_in": "r²SCAN", "before_relaxation": {"source": "a calculated one from the Materials Project", "space_group": "R-3c", "cell": {"a": 12.126, "c": 11.129}, "sites": [["In", "6a", 0, 0, 0.25], ["Zr", "18e", 0.4302, 0, 0.25], ["F", "18e", 0.7122, 0, 0.25], ["F", "36f", 0.0505, 0.475, 0.6234], ["F", "36f", 0.0762, 0.1592, 0.1385]]}}, "values": {"formation_energy_eV_per_atom": -3.79, "energy_above_hull_meV_per_atom": 0, "cohesive_energy_eV_per_atom": 5.51, "band_gap_eV": 6.35, "gap_is_direct": true, "least_direct_gap_eV": 6.35, "density_g_per_cm3": 4.73, "volume_Å3_per_atom": 12.44, "magnetic_order": "none", "dimensions_of_bonding": 3, "is_polar": false, "nearest_neighbours_Å": {"In–F": 2.08, "Zr–F": 2.09}, "neighbours": {"In": "6 F at 2.08 Å [InF₆ octahedron]", "Zr": "8 F (2 at 2.09, 2 at 2.10 and 4 at 2.12 Å) [ZrF₈ triangular dodecahedron]", "F1": "2 Zr at 2.12 Å (178° apart)", "F2": "2 Zr at 2.09 and 2.10 Å (150° apart)", "F3": "1 In at 2.08 Å and 1 Zr at 2.12 Å (In–F–Zr 149°)"}, "lowest_mixture_of_other_formulas": [{"formula": "ZrF4", "space_group": "P2_1/c", "share_of_atoms": 0.789, "formation_energy_eV_per_atom": -4.045, "structure_is_from": "the Materials Project"}, {"formula": "InF3", "space_group": "R-3c", "share_of_atoms": 0.21, "formation_energy_eV_per_atom": -2.804, "structure_is_from": "the Materials Project"}], "energy_above_that_mixture_meV_per_atom": -6}, "notes_on_the_results": {"notes": ["Through its 6 F, In shares corners with 6 Zr. Through its 8 F, Zr shares corners with 2 In and 6 Zr.", "The formation energy is relative to tetragonal In, ω-Zr (lower in r²SCAN than its usual form) and F₂ molecules.", "No moments survive from a start with parallel spins.", "The band gap is direct, at Γ."]}, "run_times": {"relaxation_and_ground_state": ["The learned potential PET-MAD, first guess at the structure, which DFT may not use (38 atoms): 13 s on 4 vCPUs (AMD EPYC).", "r²SCAN single point, 2 runs (38 atoms): 8 s (3×3×3 k-mesh, spin-polarised) and 13 s (100 k-points) on 16 vCPUs (AMD EPYC).", "r²SCAN relaxation (38 atoms, 3×3×3 k-mesh, 5 steps): 10 s on 16 vCPUs (AMD EPYC).", "r²SCAN single point with band energies, 2 runs (38 atoms, 3×3×3 k-mesh): 9 s (bands at 17 k-points) and 10 s (bands at 23 k-points) on 16 vCPUs (AMD EPYC).", "Together these used 14 vCPU-minutes."]}}